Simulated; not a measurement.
{"formula": "FeSi64", "space_group": "P-43m", "property": "a calculation that gave no result", "of": {"calculation": "the phonons' Boltzmann equation", "settings": {"functional": "r2SCAN", "temperature": 300, "grain": 100}}, "method": {"name": "the phonons' Boltzmann equation, for the crystal as relaxed in r²SCAN", "program": "dft"}, "notes": ["The remaining notes are on the crystal's structure and ground state.", "r²SCAN puts the magnetic metals Cr, Fe and Co too low in energy beside many of their compounds, so one that has been made can seem unstable, most of all where that element is among its competing phases.", "In an intermetallic compound, boride, carbide or silicide of a transition metal, the gap in r²SCAN can be too wide as well as too narrow.", "r²SCAN can choose the wrong magnetic order, or give one to a crystal that really has none."], "structure": {"cell": {"a": 10.889}, "sites": [["Fe", "1a", 0, 0, 0], ["Si", "4e", 0.1267, 0.1267, 0.1267], ["Si", "4e", 0.2511, 0.2511, 0.2511], ["Si", "4e", 0.6249, 0.6249, 0.6249], ["Si", "4e", 0.7498, 0.7498, 0.7498], ["Si", "6f", 0.2505, 0, 0], ["Si", "6g", 0.25, 0.5, 0.5], ["Si", "12h", 0.2496, 0.5, 0], ["Si", "12i", 0.1252, 0.1252, 0.6255], ["Si", "12i", 0.3752, 0.3752, 0.1245]], "relaxed_in": "r²SCAN", "starting_structure": "a calculated one from the Open Quantum Materials Database"}, "ground_state": {"method": "r²SCAN", "program": "dft", "energy_above_hull_meV_per_atom": 37, "magnetic_order": "antiferromagnetic"}, "notes_on_the_results": {"notes": ["The conductivity isn't settled, since the calculation of too many of the displaced supercells failed."]}, "run_times": {"this_calculation": ["Drawing of randomly displaced supercells: 12 s on 4 vCPUs (AMD EPYC).", "r²SCAN single point, 12 runs (spin-polarised): from 3.8 min (390 atoms, 4 k-points) to 11 min (650 atoms, 2 k-points) on 32 vCPUs, summing to 82 min.", "r²SCAN single point, out of memory, 4 runs (650 atoms, spin-polarised): from 6 s to 8 s (both of those: 6 k-points) on 16 vCPUs (AMD EPYC), summing to 29 s.", "Together these used 44 vCPU-hours."]}}